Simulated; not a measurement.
{"formula": "CsLiCl2", "space_group": "P4/nmm", "property": "phonon spectrum", "method": {"name": "harmonic phonons by finite displacements in r²SCAN+rVV10", "program": "The DFT code for the forces and phonopy 4.13 for the interpolation, with our own scripts for the force constants and sums", "known_error": "In our tests of r²SCAN on insulators without moments, the highest optical frequency at Γ, without any longitudinal shift, was typically 1.3% from the measured one (91 crystals) and the entropy at 298 K 1.2% (62), with nine in ten within about 6 and 4%, but one soft polar mode was 30% too low."}, "notes": ["The force constants are from frozen waves at 12 distinct wavevectors, on a superlattice that is at least 18 Å across.", "The LO–TO splitting is from Born charges and ε∞ found by perturbation theory with r²SCAN.", "The optical frequencies at Γ are without the shift of the longitudinal modes.", "The sums over the modes are given whether or not the crystal survives to each temperature, and leave out anharmonicity and thermal expansion.", "An instability between the calculated wavevectors could be missed, as could a weak one to a uniform strain.", "The Debye temperature is that of a Debye spectrum with the same mean frequency, and can lie far from the usual one, which rests on the sound waves.", "The dispersion's lines are in the reciprocal axes of the conventional cell, and run from Γ up to the wave that doubles the primitive cell. A point with * is interpolated, which is least sure for the lowest branches, and can make a real mode imaginary. At ζ = 0 the longitudinal modes have their shift for that direction.", "The remaining notes are on the crystal's structure and ground state.", "The gap of a halide in r²SCAN+rVV10 is typically 25 to 35% too narrow, by our tests."], "structure": {"origin_choice": 2, "cell": {"a": 4.866, "c": 9.348}, "sites": [["Cs", "2c", 0.25, 0.25, 0.3018], ["Li", "2c", 0.25, 0.25, 0.919], ["Cl", "2a", 0.75, 0.25, 0], ["Cl", "2c", 0.25, 0.25, 0.6695]], "relaxed_in": "r²SCAN+rVV10", "starting_structure": "a calculated one from the Materials Project"}, "values": {"has_imaginary_modes": false, "highest_frequency_cm-1": 417, "optical_frequencies_at_gamma_cm-1": [34, 34, 66, 72, 72, 88, 89, 122, 122, 123, 123, 135, 168, 182, 182, 206, 206, 216, 216, 374, 387], "highest_longitudinal_frequency_at_gamma_cm-1": 417, "frequencies_at_zone_boundary_cm-1": {"Z": [16, 16, 29, 29, 59, 60, 72, 72, 88, 92, 121, 121, 124, 124, 148, 162, 182, 182, 206, 206, 216, 216, 391, 415], "M": [37, 37, 50, 50, 50, 50, 63, 63, 95, 95, 125, 125, 130, 130, 134, 134, 200, 200, 210, 210, 327, 327, 363, 363], "A": [39, 39, 49, 49, 56, 56, 63, 63, 96, 96, 123, 123, 128, 128, 131, 131, 200, 200, 210, 210, 327, 327, 366, 366], "X": [46, 46, 59, 59, 72, 72, 90, 90, 115, 115, 126, 126, 148, 148, 148, 148, 162, 162, 210, 210, 278, 278, 369, 369], "R": [55, 55, 59, 59, 73, 73, 84, 84, 115, 115, 132, 132, 140, 140, 148, 148, 162, 162, 210, 210, 275, 275, 374, 374]}, "dispersion_cm-1": {"(ζ, 0, 0)": {"ζ = 0": [0, 0, 0, 34, 34, 66, 72, 77, 88, 89, 122, 122, 123, 132, 135, 168, 182, 182, 206, 216, 216, 297, 374, 387], "ζ = 1/8*": [11, 24, 28, 39, 42, 64, 79, 85, 89, 89, 121, 122, 123, 133, 136, 167, 180, 187, 206, 215, 218, 297, 373, 386], "ζ = 1/4": [24, 43, 48, 49, 56, 61, 90, 90, 97, 105, 120, 123, 123, 135, 140, 163, 174, 188, 207, 214, 232, 295, 370, 381], "ζ = 3/8*": [36, 53, 55, 56, 67, 68, 90, 90, 111, 117, 124, 125, 131, 136, 148, 157, 164, 178, 208, 212, 256, 290, 368, 375], "ζ = 1/2": [46, 46, 59, 59, 72, 72, 90, 90, 115, 115, 126, 126, 148, 148, 148, 148, 162, 162, 210, 210, 278, 278, 369, 369]}, "(ζ, ζ, 0)": {"ζ = 0": [0, 0, 0, 34, 34, 66, 72, 77, 88, 89, 122, 122, 123, 132, 135, 168, 182, 182, 206, 216, 216, 297, 374, 387], "ζ = 1/8*": [12, 17, 37, 46, 50, 63, 72, 90, 90, 103, 121, 122, 124, 132, 137, 166, 180, 185, 203, 215, 224, 301, 372, 384], "ζ = 1/4": [23, 34, 43, 56, 65, 69, 70, 90, 92, 120, 123, 127, 127, 131, 152, 157, 160, 192, 202, 214, 261, 311, 367, 378], "ζ = 3/8*": [32, 45, 48, 52, 54, 62, 66, 92, 94, 99, 124, 125, 125, 129, 134, 145, 196, 197, 202, 211, 306, 322, 364, 368], "ζ = 1/2": [37, 37, 50, 50, 50, 50, 63, 63, 95, 95, 125, 125, 130, 130, 134, 134, 200, 200, 210, 210, 327, 327, 363, 363]}, "(0, 0, ζ)": {"ζ = 0": [0, 0, 0, 34, 34, 66, 72, 72, 88, 116, 122, 122, 123, 123, 135, 169, 182, 182, 206, 206, 216, 216, 387, 417], "ζ = 1/8*": [5, 5, 17, 34, 34, 66, 72, 72, 88, 112, 122, 122, 123, 123, 138, 169, 182, 182, 206, 206, 216, 216, 388, 416], "ζ = 1/4*": [10, 10, 32, 32, 33, 67, 72, 72, 88, 103, 121, 121, 123, 123, 142, 166, 182, 182, 206, 206, 216, 216, 389, 416], "ζ = 3/8*": [14, 14, 30, 30, 47, 65, 72, 72, 88, 95, 121, 121, 124, 124, 146, 163, 182, 182, 206, 206, 216, 216, 390, 415], "ζ = 1/2": [16, 16, 29, 29, 59, 60, 72, 72, 88, 92, 121, 121, 124, 124, 148, 162, 182, 182, 206, 206, 216, 216, 391, 415]}}, "density_of_states": {"bin_width_cm-1": 25, "percent_of_modes": [1, 9, 16, 11, 11, 15, 6, 6, 9, 1, 1, 3, 2, 0, 5, 3, 0]}, "mean_frequency_cm-1": 149, "mean_frequency_by_element_cm-1": {"Cs": 60, "Li": 274, "Cl": 131}, "debye_temperature_of_the_mean_frequency_K": 286, "widest_gap_cm-1": 36, "branch_groups": [{"branches": 22, "range_cm-1": [0, 327], "kinetic_energy_percent": {"Cl": 54, "Cs": 27, "Li": 19}}, {"branches": 2, "range_cm-1": [363, 417], "kinetic_energy_percent": {"Li": 92}}], "zero_point_energy_meV_per_atom": 27.7, "vibrational_free_energy_meV_per_atom": {"50 K": 26, "100 K": 20, "200 K": -4, "298 K": -39, "600 K": -191, "1000 K": -452}, "vibrational_entropy_J_per_K_mol_atoms": {"50 K": 6.6, "100 K": 16.2, "200 K": 30.0, "298 K": 39.2, "600 K": 56.1, "1000 K": 68.7}, "isochoric_heat_capacity_J_per_K_mol_atoms": {"50 K": 10.2, "100 K": 17.3, "200 K": 22.1, "298 K": 23.6, "600 K": 24.6, "1000 K": 24.8}, "isochoric_specific_heat_at_298_K_J_per_g_K": 0.447, "mean_on_site_force_constant_N_per_m": {"Cs": 33, "Li": 34, "Cl": 41}, "rms_displacement_along_one_axis_at_298_K_Å": {"Cs": 0.158, "Li": 0.172, "Cl": 0.158}, "rms_displacement_along_one_axis_at_0_K_Å": {"Cs": 0.05, "Li": 0.101, "Cl": 0.066}, "rms_displacement_by_axis_at_298_K_Å": {"Cs": {"c": 0.152, "perpendicular to c": 0.161}, "Li": {"c": 0.148, "perpendicular to c": 0.183}, "Cl": {"c": 0.157, "perpendicular to c": 0.159}}}, "ground_state": {"method": "r²SCAN+rVV10", "program": "dft", "energy_above_hull_meV_per_atom": 3, "magnetic_order": "none"}, "notes_on_the_results": {"notes": ["The zone's boundary is listed only where a wave doubles the cell. The softest mode there has 62% of its kinetic energy on Cs and 35% on Cl, and moves the atoms mostly perpendicular to c."]}, "run_times": {"this_property": ["r²SCAN+rVV10 single point, 9 runs (8 atoms, 64 k-points): 8 to 13 s each on 4 vCPUs (AMD EPYC), summing to 95 s.", "r²SCAN+rVV10 single point, 38 runs: from 6 s (16 atoms, 32 k-points) to 18 s (32 atoms, 16 k-points) on 16 vCPUs (AMD EPYC), summing to 7.5 min.", "r²SCAN DFPT permittivity and Born charges with their ground state (8 atoms, 75 k-points, further k-points of its own for the field's response): 8 s on 16 vCPUs (AMD EPYC).", "phonopy, phonon spectrum and thermal properties from given force constants (8 atoms): 2 s on 4 vCPUs (AMD EPYC).", "phonopy, phonon density of states from given force constants (8 atoms): 2 s on 4 vCPUs (AMD EPYC).", "phonopy, phonon dispersion from given force constants (8 atoms): 1 s on 4 vCPUs (AMD EPYC).", "Together these used 2.2 vCPU-hours."]}}